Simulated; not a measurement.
{"step": "cyclo[C(CH2CH3)(SiCl3)CHCHCHCH]* → (EtCp)* + SiCl3*", "abbreviations": {"EtCp": "ethylcyclopentadienyl, C7H9"}, "face": "CsCl-type RuSi(110)", "about": "Part of a network of reactions for the thermal atomic layer deposition of RuSi on itself. The slab was cut from the crystal at rev-vdW-DF2's lattice (a = 2.931 Å), and is 6.3 Å thick, with its lowest 50% of atoms held and Ru and Si outermost. In rev-vdW-DF2 it had the lowest surface energy of 8 endings of 5 low-index faces that aren't polar, each in its smallest cell, at chemical potentials midway between those of the film's equilibria with its two neighbouring solids. In rev-vdW-DF2's tests of this slab with Cl, CO and an adatom, a finer k-mesh than the energies' moved an energy of adsorption by up to 0.03 eV (1.5%), a wider cell (where the site was the same) by 0.02 eV (1.1%), and more held layers by 0.04 eV (2.2%), where the percentages are of those energies' mean size. The film is taken to be this form of the crystal, though it may grow in another, or be amorphous.", "method": "Plane-wave PAW DFT in our DFT code. rev-vdW-DF2 made the structures and vibrations, from starts that learned potentials proposed, and r²SCAN+rVV10, optB88-vdW and RPBE are single points on those structures. optB88-vdW is close kin to rev-vdW-DF2, so their agreement shows little, and RPBE has no dispersion, so it binds large fragments too weakly. A star marks what is adsorbed. Each fragment is alone in its cell on a clean face, where a film that grows is crowded and rough. Energies are electronic, with no zero-point energy unless they say so. The slab is Ru56Si56, with its lowest 56 atoms held, in a cell of 1.70 nm² by 25 Å, with a dipole correction. Its k-mesh is 2×2 shifted for structures and 3×3 for energies, which are extrapolated from a Gaussian smearing of 0.2 eV. Each energy had a search for lower electronic states. rev-vdW-DF2's also tested for a magnet, and the other methods have spin only where it found one. Wavenumbers are with the slab held still, so by the reduced mass the stretch of a bond to one of its atoms is too low, by up to about half where that atom is much the lighter. Reactants and products are each at their lowest found, and apart, from runs that aren't among those timed here. For a metal complex that any cycle doses, a whole silane, H2, O2, O3 and N2O, that is only among the forms in which it lands from the gas. Free molecules and solids were relaxed in rev-vdW-DF2 too, in cells and meshes of their own, and each method has one cutoff for them and the slab. Atoms count as bonded within 1.22 times the sum of their covalent radii plus 0.1 Å, and hollows of different stacking aren't told apart.", "search": "The learned potential PET-MAD began 18 scans and 40 guesses with the bonds half made, and refined the lowest, which it also tried at 24 other places. Another learned potential climbed from 32 copies of the lowest tops. DFT tried 2 of the lowest paths, and a lower one may exist. Moves between sites and conformers are taken to be faster than the step. One calculator jumped between all these structures, which is the likely cause of any warning on its trajectory's energy.", "known_errors": ["Against 15 barriers of small molecules on Ru, Rh, Ir and NiAl, derived from measurements (three are those of functionals that match molecular beams, one of them RPBE), the mean absolute error was 0.41 eV (46% of the mean size) in rev-vdW-DF2, 0.50 (55%) in r²SCAN+rVV10, 0.35 (39%) in optB88-vdW and 0.16 (18%) in RPBE. On average rev-vdW-DF2 put the 7 from the gas 0.56 eV (77%) too low, the 5 splittings on the surface 0.29 eV (31%) too low and the 3 recombinations 0.28 eV (22%) too high. In rev-vdW-DF2, 29 differences between them of over 0.2 eV (0.87 on average) were 58% off, and 86% had the right sign. So rev-vdW-DF2 missed our pass mark (0.2 eV and 25%, with differences under 50% off and 85% right in sign). RPBE met it. Trends between faces are barely tested. No measured case had a halogen, a precursor or a large ligand, or was on Mo or a silicide.", "A random 162 steps were searched again on PET-MAD alone, about three times as hard and from another seed. In rev-vdW-DF2 its top was over 0.1 eV lower (about 14% of a typical barrier) in 24, and that much higher in 11. Only 10 of the lower ones were converged saddles that lead to the products, and those were at most 0.5 eV lower.", "As a test of the program alone, VASP made r²SCAN+rVV10 single points on the same structures for 1099 steps of smaller fragments without spin. Its barriers differed from our DFT code's by a mean 0.004 eV (0.6% of their mean size), and by at most 0.03."], "outcome": "The top is a saddle that was converged on DFT's forces, with a negative curvature along its mode. DFT relaxations from its two sides gave the structures before and after it. Those could stop at 0.05 eV/Å, so either may be a shelf and no true minimum.", "top_above_the_reactants_eV": {"rev-vdW-DF2": 1.31, "r²SCAN+rVV10": 1.46, "optB88-vdW": 1.23, "RPBE": 1.54, "range": "0.31 eV, 22% of their mean size (0.23 eV without RPBE)"}, "top_above_the_free_molecule_eV": {"rev-vdW-DF2": 0.31, "r²SCAN+rVV10": 0.38, "optB88-vdW": 0.31, "RPBE": 2.39, "range": "2.08 eV, 245% of their mean size (0.07 eV without RPBE)", "signs": "agree"}, "reaction_energy_eV": {"rev-vdW-DF2": -1.48, "r²SCAN+rVV10": -1.55, "optB88-vdW": -1.41, "RPBE": -1.14, "range": "0.41 eV, 29% of their mean size (0.14 eV without RPBE)", "signs": "agree"}, "rates": {"about": "By transition-state theory, at kT/h over the highest in free energy of the top and the two sides, with no tunnelling, diffusion or count of equivalent paths. Where two fragments meet, a constant is per site, and is to be multiplied by both coverages. The adsorbate's atoms vibrate harmonically on a rigid slab, with imaginary modes and those under 50 cm⁻¹ raised to that, which understates the entropy of what is loosely bound.", "°C": [200, 300, 400], "forward": {"rev-vdW-DF2_zero_point_change_to_the_top_eV": -0.11, "rev-vdW-DF2_prefactor_over_the_top_at_300_°C_per_s": "3.5e+13", "log10_rate_constant_per_s": {"rev-vdW-DF2": [0.7, 3.0, 4.7], "r²SCAN+rVV10": [-1.0, 1.7, 3.5], "optB88-vdW": [1.5, 3.7, 5.2], "RPBE": [-1.8, 1.0, 2.9], "range": [3.3, 2.7, 2.3], "range_without_RPBE": [2.5, 2.0, 1.7]}}, "backward": {"rev-vdW-DF2_zero_point_change_to_the_top_eV": -0.08, "rev-vdW-DF2_prefactor_over_the_top_at_300_°C_per_s": "2.3e+13", "log10_rate_constant_per_s": {"rev-vdW-DF2": [-15.6, -10.5, -6.9], "r²SCAN+rVV10": [-17.9, -12.4, -8.5], "optB88-vdW": [-14.0, -9.2, -5.8], "RPBE": [-14.4, -9.5, -6.1], "range": [3.9, 3.2, 2.7], "range_without_RPBE": [3.9, 3.2, 2.7]}}, "from_the_gas": {"about": "Of an ideal gas that is trapped at every collision, and then either leaves or takes this step, on 15 sites a nm².", "collisions_per_site_and_s_at_10_Pa": [5400.0, 4900.0, 4500.0], "log10_chance_per_collision": {"rev-vdW-DF2": [-8.5, -7.9, -7.5], "r²SCAN+rVV10": [-9.3, -8.6, -8.0], "optB88-vdW": [-8.5, -7.9, -7.5], "RPBE": [-30.7, -26.2, -23.1], "range": [22.2, 18.3, 15.6], "range_without_RPBE": [0.8, 0.7, 0.5]}}}, "in_rev-vdW-DF2": {"apart": {"cyclo[C(CH2CH3)(SiCl3)CHCHCHCH]*": "C to 1 Ru (×4)", "(EtCp)*": "C to 1 Si; C to 1 Ru (×4)", "SiCl3*": "Cl to 1 Ru; Si to 1 Ru"}, "along_the_path": {"before": {"eV_against_the_top_on_the_structures_mesh": -0.08, "parting_C8–Si9_Å": 2.05, "bonded": "Si to 1 Si; Cl to 1 Ru (×2); C to 1 Ru; H to 1 Ru"}, "top": {"eV_against_the_top_on_the_structures_mesh": 0.0, "parting_C8–Si9_Å": 2.48, "bonded": "H to 1 Ru; Si to 1 Si; Cl to 1 Ru (×2); C to 1 Ru"}, "after": {"eV_against_the_top_on_the_structures_mesh": -1.55, "parting_C8–Si9_Å": 4.52, "bonded": "Si to 1 Si; Cl to 1 Ru (×2); C to 1 Ru (×2)"}}, "at_the_top": {"bonds_to_the_slab_Å": {"H6–Ru(s)": [2.0], "Si9–Si(s)": [2.7], "Cl10–Ru(s)": [2.55], "Cl11–Ru(s)": [2.46], "C13–Ru(s)": [2.29]}, "own_bonds_Å": {"C1–C5": 1.52, "C5–C8": 1.51, "Si9–Cl10": 2.23, "Si9–Cl11": 2.31, "Si9–Cl12": 2.12, "C8–C13": 1.5, "C13–C15": 1.43, "C15–C17": 1.4, "C8–C19": 1.42, "C17–C19": 1.41}, "bader_charge_e": -0.59, "bader_charges_e": {"C1": 0.03, "C5": 0.05, "C8": -0.14, "Si9": 1.61, "Cl10": -0.63, "Cl11": -0.59, "Cl12": -0.71, "C13": -0.2, "C15": -0.04, "C17": -0.03, "C19": -0.03}, "work_function_eV": {"clean": 5.13, "with_it": 4.99}, "d_band_centre_of_the_bonded_atoms_when_clean_eV": -1.32, "largest_move_of_a_slab_atom_Å": 0.19, "wavenumbers_cm-1": "127i 45 55 63 72 88 103 117 126 137 144 148 173 183 198 210 238 255 264 299 351 417 458 533 548 630 688 756 798 809 824 865 893 955 975 1011 1050 1058 1078 1140 1177 1210 1244 1281 1320 1356 1369 1406 1435 1443 1448 2499 2671 2918 2947 3010 3016 3081 3120 3135", "structure_Å": "C1 0.00 0.00 3.84; H2 0.48 -0.28 4.79; H3 -0.54 -0.89 3.47; H4 -0.74 0.78 4.05; C5 1.03 0.46 2.81; H6 0.45 0.66 1.85; H7 1.71 -0.38 2.56; C8 1.85 1.67 3.15; Si9 0.11 3.41 2.80; Cl10 0.75 5.52 2.45; Cl11 -2.14 3.76 2.37; Cl12 -0.23 3.62 4.87; C13 2.78 2.41 2.23; H14 2.35 3.27 1.65; C15 3.84 2.91 3.05; H16 4.59 3.63 2.71; C17 3.64 2.49 4.37; H18 4.28 2.73 5.21; C19 2.44 1.76 4.43; H20 2.05 1.28 5.33; Ru(s) 0.35 0.55 -0.15; Si(s) 0.28 3.04 0.12; Ru(s) 0.40 5.64 -0.07; Ru(s) -2.11 3.98 -0.07; Ru(s) 2.79 2.20 -0.04"}}, "notes": ["cyclo[C(CH2CH3)(SiCl3)CHCHCHCH]* is taken as it lands from the gas, with no full bond from its Si to the slab. A form with one may be much lower, and may be the one in which it lands on another face.", "Whatever has over nine atoms other than H is in a wider cell than the rest. Each energy is taken against its own cell's clean slab.", "In RPBE the reactant lies above the free molecule at this structure, so that method's rates here mean little."], "run_times": ["a search for a fragment's poses with the learned potential PET-MAD (132 atoms): 884 s on 16 vCPUs (AMD EPYC).", "a search for a step's saddles with the learned potential PET-MAD (132 atoms): 2,533 s on 16 vCPUs (AMD EPYC).", "rev-vdW-DF2 search for a saddle and its ends in our DFT code, with the learned potential PET-MAD choosing the steps (132 atoms): 2,250 s on 16 vCPUs (Intel Xeon).", "rev-vdW-DF2 relaxation of a slab in our DFT code (112 atoms): 51 s on 16 vCPUs (AMD EPYC).", "rev-vdW-DF2 single point on a slab in our DFT code, with a search for lower electronic states, 3 runs (112 to 132 atoms): 32 to 1,200 s each on 16 vCPUs (AMD EPYC, Intel Xeon).", "r²SCAN+rVV10 single point on a slab in our DFT code, with a search for lower electronic states, 2 runs (112 to 132 atoms): 232 to 401 s each on 16 vCPUs (AMD EPYC, Intel Xeon).", "optB88-vdW single point on a slab in our DFT code, with a search for lower electronic states, 2 runs (112 to 132 atoms): 64 to 91 s each on 16 vCPUs (AMD EPYC).", "RPBE single point on a slab in our DFT code, with a search for lower electronic states, 2 runs (112 to 132 atoms): 51 to 68 s each on 16 vCPUs (AMD EPYC).", "searches for saddles and their ends with a learned potential, and not DFT (132 atoms): 13 s on one shared H100.", "rev-vdW-DF2 force constants of an adsorbate by finite differences in our DFT code, 4 runs (132 atoms): 718 to 2,888 s each on 16 vCPUs (AMD EPYC, Intel Xeon)."]}